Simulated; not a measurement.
{"formula": "C13H14Co", "space_group": "Pc", "property": "effective masses", "method": {"name": "r²SCAN+rVV10 without spin–orbit coupling or phonons, as the bare bands' conductivity masses, averaged over each edge's carriers at 300 K", "program": "The DFT code and BoltzTraP2 26.3.1"}, "notes": ["A carrier's mass is the harmonic mean over directions.", "The distance to the next band is the least at one k-point, among the states within 0.1 eV of the edge.", "The moments are held in their order, which a real crystal may have lost at 300 K. Another order, even of nearly the same energy, can halve or double a heavy mass.", "Values are capped at 50 mₑ. A heavier mass is only rough, and the interpolation's noise can make it far too light.", "The remaining notes are on the crystal's structure and ground state.", "Without a U, the gap in r²SCAN+rVV10 of a compound with moments on an open d shell can be several times too narrow.", "r²SCAN+rVV10 can choose the wrong magnetic order, or give one to a crystal that really has none."], "caution": "Some of these results are doubtful; see the notes after them.", "structure": {"cell": {"a": 6.131, "b": 7.153, "c": 11.11, "beta": 111.01}, "sites": [["Co", "2a", 0.0002, 0.1213, 0.0001], ["C", "2a", 0.0398, 0.3614, 0.8986], ["C", "2a", 0.0448, 0.1566, 0.456], ["C", "2a", 0.0901, 0.3951, 0.0331], ["C", "2a", 0.0921, 0.0563, 0.6612], ["C", "2a", 0.2665, 0.0709, 0.5072], ["C", "2a", 0.29, 0.0055, 0.1307], ["C", "2a", 0.3198, 0.4524, 0.1311], ["C", "2a", 0.4157, 0.3186, 0.2463], ["C", "2a", 0.4869, 0.125, 0.2132], ["C", "2a", 0.7077, 0.2962, 0.944], ["C", "2a", 0.8099, 0.2905, 0.8456], ["C", "2a", 0.8773, 0.3665, 0.0577], ["C", "2a", 0.938, 0.1499, 0.5522], ["H", "2a", 0.0603, 0.0254, 0.7487], ["H", "2a", 0.1629, 0.3728, 0.8496], ["H", "2a", 0.286, 0.3023, 0.2924], ["H", "2a", 0.2998, 0.4087, 0.6677], ["H", "2a", 0.3891, 0.0499, 0.4587], ["H", "2a", 0.4477, 0.4681, 0.0838], ["H", "2a", 0.5685, 0.3838, 0.3183], ["H", "2a", 0.5792, 0.0518, 0.3039], ["H", "2a", 0.5316, 0.2541, 0.9315], ["H", "2a", 0.6141, 0.1408, 0.1653], ["H", "2a", 0.7215, 0.2449, 0.7473], ["H", "2a", 0.7701, 0.2093, 0.5418], ["H", "2a", 0.8584, 0.3856, 0.1501], ["H", "2a", 0.9694, 0.2229, 0.3628]], "relaxed_in": "r²SCAN+rVV10", "starting_structure": "a measured one from the Crystallography Open Database"}, "values": {"electron_mass_mₑ": 5.4, "electron_masses_by_direction_mₑ": {"along b": 2.1, "at 17° from [101]": 14, "at 17° from [10−1]": "over 50"}, "electron_density_of_states_mass_mₑ": 7.1, "effective_density_of_conduction_states_at_300_K_per_cm3": 4.8e+20, "distance_to_the_next_conduction_band_of_its_spin_eV": 0.0, "hole_mass_mₑ": "over 50", "hole_masses_by_direction_mₑ": {"at 16° from c": "over 50", "along b": "over 50", "at 16° from the normal to the bc plane": "over 50"}, "hole_density_of_states_mass_mₑ": 17, "effective_density_of_valence_states_at_300_K_per_cm3": 1.8e+21, "distance_to_the_next_valence_band_of_its_spin_eV": 0.0}, "ground_state": {"method": "r²SCAN+rVV10", "program": "dft", "energy_above_hull_meV_per_atom": 168, "magnetic_order": "antiferromagnetic"}, "notes_on_the_results": {"notes": ["Electrons: 2.10 mₑ along b, 14.3 at 17° from [101] and 75 at 17° from [10−1], with a harmonic mean of 5.37. Their density-of-states mass, with all bands and valleys, is 7.13 mₑ. At the edge's own wavevector, the next band of its spin lies 0.10 eV higher. Among the states within 0.1 eV of the edge, that vertical distance falls to zero.", "Holes: 56 mₑ at 16° from c, 58 along b and 140 at 16° from the normal to the bc plane, with a harmonic mean of 71. Their density-of-states mass, with all bands and valleys, is 16.9 mₑ. At the edge's own wavevector, the next band of its spin lies 0.04 eV lower. Among the states within 0.1 eV of the edge, that vertical distance falls to zero.", "The gap of these bands, 0.85 eV, is well under HSE06's, 2.36, but HSE06 can overstate the gaps of such compounds, so either may be the nearer.", "The magnetic cell is twice as large as the crystal's primitive cell. That folds the bands, so the next band can be the same one, brought from another wavevector.", "The remaining notes are on the crystal's structure and ground state.", "Its volume ends 6% smaller than in the measured structure from which it began. The calculation leaves out thermal and zero-point expansion."], "on_the_method": {"known_error": "We have no test on magnets or on crystals of molecules or on bands as narrow as its electrons' and holes', whose masses depend strongly on the functional, and whose real carriers often hop as small polarons."}}, "run_times": {"this_property": ["r²SCAN+rVV10 single point with band energies, 6 runs (112 atoms, 45 k-points, spin-polarised): from 57 s (bands at 10 k-points) to 8.1 min (bands at 320 k-points) on 16 vCPUs, summing to 24 min.", "BoltzTraP2, band interpolation and Boltzmann transport (112 atoms, 8 bands, 168 irreducible k-points): 3 s on 4 vCPUs (AMD EPYC).", "Together these used 6.3 vCPU-hours."]}}